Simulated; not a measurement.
{"series": "The cleavage of B2 crystals on (3 1 1)", "what_changes": "the crystal", "about": "These values are gathered from the members' own records, and the series may have further members that aren't given here. A pair of members is compared in the methods that have both. The methods disagree on it if two put it in opposite orders, each by more than any stated margin, and it's otherwise too close to tell if one is within that margin. Signs are counted likewise. A percentage is null where the mean size is within the margin. Agreement between methods doesn't show that they're right.", "quantities": [{"quantity": "the lowest relaxed work of separation, in J/m²", "methods_and_checks": ["The work of separation is the energy to part the crystal at a cut, per unit area, and so is the sum of the two new faces' energies. The rigid one moves the two sides apart with no atom relaxed, and the traction is its slope with the opening. r²SCAN relaxed a member in VASP 6.6.1 (a patched build), and any other functional is a single point on its structures, strained to its own lattice but for HSE06 and r²SCAN+rVV10. The main method missed its check against published measurements, most of them taken from abstracts or at second hand: Griffith's toughness was off by 64% (1.3 MPa√m) at the median of 12 measured planes of metallic crystals, and too low in 9, as plastic flow adds to the real one, and the order was right in 60% of the pairs whose measurements differ by over 30%. The plane of lowest toughness was one that is seen to cleave most readily in 36 of 47 crystals."], "members": [{"member": "NiAl", "note": "No wider cell was searched.", "r2SCAN": 4.71, "PBEsol": 4.75, "RPBE": 3.82, "r2SCAN+rVV10": 5.21}, {"member": "RuAl", "note": "No wider cell was searched. From either of two starts, a single point for PBEsol's value kept under half the moments of the state that it repeats, so it may be another magnetic state's. From either of two starts, a single point for RPBE's value kept under half the moments of the state that it repeats, so it may be another magnetic state's. r²SCAN gave the host's atoms at the faces moments of up to 1.01 μB, though the crystal isn't a magnet. It tends to overstate metals' magnetism.", "r2SCAN": 5.64, "PBEsol": 5.88, "RPBE": 4.85, "r2SCAN+rVV10": 6.21}], "agreement": {"margin": 0.03, "all methods": {"on_each_member's_sign": {"agree": 2, "disagree": 0}, "on_each_pair's_order": {"agree": 1, "disagree": 0}}, "PBEsol against r2SCAN": {"on_each_member's_sign": {"agree": 2, "disagree": 0}, "on_each_pair's_order": {"agree": 1, "disagree": 0}, "mean_difference": 0.14, "mean_absolute_difference_as_percent_of_the_mean_size": 2.7, "mean_absolute_difference_in_changes_between_members_as_percent_of_their_mean_size": 21.5}, "RPBE against r2SCAN": {"on_each_member's_sign": {"agree": 2, "disagree": 0}, "on_each_pair's_order": {"agree": 1, "disagree": 0}, "mean_difference": -0.84, "mean_absolute_difference_as_percent_of_the_mean_size": 16.2, "mean_absolute_difference_in_changes_between_members_as_percent_of_their_mean_size": 10.8}, "r2SCAN+rVV10 against r2SCAN": {"on_each_member's_sign": {"agree": 2, "disagree": 0}, "on_each_pair's_order": {"agree": 1, "disagree": 0}, "mean_difference": 0.535, "mean_absolute_difference_as_percent_of_the_mean_size": 10.3, "mean_absolute_difference_in_changes_between_members_as_percent_of_their_mean_size": 7.5}}}, {"quantity": "the rigid work of separation, in J/m²", "methods_and_checks": ["The work of separation is the energy to part the crystal at a cut, per unit area, and so is the sum of the two new faces' energies. The rigid one moves the two sides apart with no atom relaxed, and the traction is its slope with the opening. r²SCAN relaxed a member in VASP 6.6.1 (a patched build), and any other functional is a single point on its structures, strained to its own lattice but for HSE06 and r²SCAN+rVV10. The main method missed its check against published measurements, most of them taken from abstracts or at second hand: Griffith's toughness was off by 64% (1.3 MPa√m) at the median of 12 measured planes of metallic crystals, and too low in 9, as plastic flow adds to the real one, and the order was right in 60% of the pairs whose measurements differ by over 30%. The plane of lowest toughness was one that is seen to cleave most readily in 36 of 47 crystals."], "members": [{"member": "NiAl", "note": "No wider cell was searched.", "r2SCAN": 4.98, "PBEsol": 5.01, "RPBE": 4.03, "r2SCAN+rVV10": 5.48}, {"member": "RuAl", "note": "No wider cell was searched. From either of two starts, a single point for PBEsol's value kept under half the moments of the state that it repeats, so it may be another magnetic state's. From either of two starts, a single point for RPBE's value kept under half the moments of the state that it repeats, so it may be another magnetic state's. r²SCAN gave the host's atoms at the faces moments of up to 1.01 μB, though the crystal isn't a magnet. It tends to overstate metals' magnetism.", "r2SCAN": 5.98, "PBEsol": 6.23, "RPBE": 5.14, "r2SCAN+rVV10": 6.56}], "agreement": {"margin": 0.03, "all methods": {"on_each_member's_sign": {"agree": 2, "disagree": 0}, "on_each_pair's_order": {"agree": 1, "disagree": 0}}, "PBEsol against r2SCAN": {"on_each_member's_sign": {"agree": 2, "disagree": 0}, "on_each_pair's_order": {"agree": 1, "disagree": 0}, "mean_difference": 0.14, "mean_absolute_difference_as_percent_of_the_mean_size": 2.6, "mean_absolute_difference_in_changes_between_members_as_percent_of_their_mean_size": 22.0}, "RPBE against r2SCAN": {"on_each_member's_sign": {"agree": 2, "disagree": 0}, "on_each_pair's_order": {"agree": 1, "disagree": 0}, "mean_difference": -0.895, "mean_absolute_difference_as_percent_of_the_mean_size": 16.3, "mean_absolute_difference_in_changes_between_members_as_percent_of_their_mean_size": 11.0}, "r2SCAN+rVV10 against r2SCAN": {"on_each_member's_sign": {"agree": 2, "disagree": 0}, "on_each_pair's_order": {"agree": 1, "disagree": 0}, "mean_difference": 0.54, "mean_absolute_difference_as_percent_of_the_mean_size": 9.9, "mean_absolute_difference_in_changes_between_members_as_percent_of_their_mean_size": 8.0}}}, {"quantity": "the peak of the rigid traction, in GPa", "methods_and_checks": ["The work of separation is the energy to part the crystal at a cut, per unit area, and so is the sum of the two new faces' energies. The rigid one moves the two sides apart with no atom relaxed, and the traction is its slope with the opening. r²SCAN relaxed a member in VASP 6.6.1 (a patched build), and any other functional is a single point on its structures, strained to its own lattice but for HSE06 and r²SCAN+rVV10. The main method missed its check against published measurements, most of them taken from abstracts or at second hand: Griffith's toughness was off by 64% (1.3 MPa√m) at the median of 12 measured planes of metallic crystals, and too low in 9, as plastic flow adds to the real one, and the order was right in 60% of the pairs whose measurements differ by over 30%. The plane of lowest toughness was one that is seen to cleave most readily in 36 of 47 crystals."], "members": [{"member": "NiAl", "note": "No wider cell was searched.", "r2SCAN": 29.0, "PBEsol": 27.4, "RPBE": 23.3, "r2SCAN+rVV10": 29.7}, {"member": "RuAl", "note": "No wider cell was searched. From either of two starts, a single point for PBEsol's value kept under half the moments of the state that it repeats, so it may be another magnetic state's. From either of two starts, a single point for RPBE's value kept under half the moments of the state that it repeats, so it may be another magnetic state's. r²SCAN gave the host's atoms at the faces moments of up to 1.01 μB, though the crystal isn't a magnet. It tends to overstate metals' magnetism.", "r2SCAN": 36.3, "PBEsol": 35.9, "RPBE": 31.0, "r2SCAN+rVV10": 37.6}], "agreement": {"margin": 0.3, "all methods": {"on_each_member's_sign": {"agree": 2, "disagree": 0}, "on_each_pair's_order": {"agree": 1, "disagree": 0}}, "PBEsol against r2SCAN": {"on_each_member's_sign": {"agree": 2, "disagree": 0}, "on_each_pair's_order": {"agree": 1, "disagree": 0}, "mean_difference": -1.0, "mean_absolute_difference_as_percent_of_the_mean_size": 3.1, "mean_absolute_difference_in_changes_between_members_as_percent_of_their_mean_size": 16.4}, "RPBE against r2SCAN": {"on_each_member's_sign": {"agree": 2, "disagree": 0}, "on_each_pair's_order": {"agree": 1, "disagree": 0}, "mean_difference": -5.5, "mean_absolute_difference_as_percent_of_the_mean_size": 16.8, "mean_absolute_difference_in_changes_between_members_as_percent_of_their_mean_size": 5.5}, "r2SCAN+rVV10 against r2SCAN": {"on_each_member's_sign": {"agree": 2, "disagree": 0}, "on_each_pair's_order": {"agree": 1, "disagree": 0}, "mean_difference": 1.0, "mean_absolute_difference_as_percent_of_the_mean_size": 3.1, "mean_absolute_difference_in_changes_between_members_as_percent_of_their_mean_size": 8.2}}}, {"quantity": "Griffith's toughness at its least, in MPa√m", "methods_and_checks": ["The work of separation is the energy to part the crystal at a cut, per unit area, and so is the sum of the two new faces' energies. The rigid one moves the two sides apart with no atom relaxed, and the traction is its slope with the opening. r²SCAN relaxed a member in VASP 6.6.1 (a patched build), and any other functional is a single point on its structures, strained to its own lattice but for HSE06 and r²SCAN+rVV10. The main method missed its check against published measurements, most of them taken from abstracts or at second hand: Griffith's toughness was off by 64% (1.3 MPa√m) at the median of 12 measured planes of metallic crystals, and too low in 9, as plastic flow adds to the real one, and the order was right in 60% of the pairs whose measurements differ by over 30%. The plane of lowest toughness was one that is seen to cleave most readily in 36 of 47 crystals."], "members": [{"member": "NiAl", "note": "No wider cell was searched.", "r2SCAN": 1.02}, {"member": "RuAl", "note": "No wider cell was searched. From either of two starts, a single point for PBEsol's value kept under half the moments of the state that it repeats, so it may be another magnetic state's. From either of two starts, a single point for RPBE's value kept under half the moments of the state that it repeats, so it may be another magnetic state's. r²SCAN gave the host's atoms at the faces moments of up to 1.01 μB, though the crystal isn't a magnet. It tends to overstate metals' magnetism.", "r2SCAN": 1.33}]}]}